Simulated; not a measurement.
{"formula": "K3YNp2Te6", "space_group": "C2/m", "property": "Mössbauer parameters", "of": {"nucleus": "237Np"}, "method": {"name": "r²SCAN+rVV10", "program": "dft", "known_error": "In our tests its isomer shifts missed 6 measured ones by 6 mm/s on average, of a range of 92."}, "notes": ["The parameters are for atoms at rest. They are calculated with harder PAW data than usual. Velocities are for the γ ray of 59.54 keV. The coupling is eQVzz, for the ground level's tabulated quadrupole moment Q of +3886 mb (Stone, IAEA, INDC(NDS)-0833, 2021).", "The isomer shift is against NpAl₂, from the density at the nucleus by a straight line that is fitted to the measured shifts of 6 sites. So few sites, of which only one is in a metal, make the known error itself unsure. The one of Np(VI) was missed by 16 mm/s when it was left out of the fit. We haven't compared this nucleus's calculated couplings with measured ones.", "Spin–orbit coupling is left out, which can move the gradients at and beside Np and Te. In our tests it moved some heavy elements' by next to nothing, and Bi's in Bi₂Se₃ by over half.", "The gradients are those of the magnetic state, whose order, uneven filling of the orbitals or slight distortion can give a site a gradient or an asymmetry that the structure's symmetry forbids.", "The remaining notes are on the crystal's structure and ground state.", "A partly filled 5f shell has several states in r²SCAN, and a calculation can end in one that is up to 0.1 eV per atom above the lowest, with another gap and another ranking of the magnetic orders.", "The ground state's moments on neptunium are the spins alone, without the orbital moments that spin–orbit coupling brings. The real moments on neptunium, and their order, may be quite different, or they may vanish.", "With moments on an open 5f shell, the gap in r²SCAN+rVV10 was typically one to two thirds of HSE06's in our tests, both without spin–orbit coupling, which may narrow them.", "With spin–orbit coupling a gap in r²SCAN+rVV10 is usually too narrow, so it needn't be nearer the real one than the gap without.", "r²SCAN+rVV10 can choose the wrong magnetic order, or give one to a crystal that really has none."], "caution": "The crystal's structure or ground state is in some doubt; see the notes after the results.", "structure": {"cell": {"a": 7.867, "b": 13.653, "c": 8.512, "beta": 108.05}, "sites": [["K", "2a", 0, 0, 0], ["K", "4g", 0, 0.3314, 0], ["Y", "2d", 0, 0.5, 0.5], ["Np", "4h", 0, 0.1662, 0.5], ["Te", "4i", 0.2445, 0, 0.7157], ["Te", "8j", 0.235, 0.3364, 0.7149]], "relaxed_in": "r²SCAN+rVV10", "starting_structure": "a calculated one from the Alexandria database"}, "values": {"sites": {"Np": {"isomer_shift_mm_per_s": 25, "quadrupole_coupling_mm_per_s": null}}}, "ground_state": {"method": "r²SCAN+rVV10", "program": "dft", "energy_above_hull_meV_per_atom": 0, "magnetic_order": "antiferromagnetic"}, "notes_on_the_results": {"notes": ["At Np the calculation gives a quadrupole coupling eQVzz of ±6.87 mm/s, from Vzz = ±3.51 and η = 0.98, with Vzz in 10²¹ V/m².", "No quadrupole coupling is given as a value, since the f shell may be partly filled, and this calculation can't be relied on for which of its orbitals are filled.", "No hyperfine field is given, since at Np it usually comes mostly from the 5f electrons' orbital moment, which needs spin–orbit coupling.", "The remaining notes are on the crystal's structure and ground state.", "In its magnetic order, a distortion strains the crystal by up to 0.2%, which is averaged out in the structure that is given.", "The ground state's band edges weren't searched for again with spin–orbit coupling, so its gap with that may be too wide."]}, "run_times": {"this_property": ["r²SCAN+rVV10 single point with electric field gradients (24 atoms, 72 k-points, spin-polarised, 800 eV cutoff): 13 min on 32 vCPUs (Intel Xeon)."]}}